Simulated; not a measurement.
{"step": "cyclo[CH(SiCl)CHCHCHCH]* → (Cp)* + SiCl*", "abbreviations": {"Cp": "cyclopentadienyl, C5H5"}, "face": "NiSi(111)", "about": "Part of a network of reactions for the thermal atomic layer deposition of NiSi on itself. The slab was cut from the crystal at rev-vdW-DF2's lattice (a = 5.156, b = 3.364, c = 5.600 Å), and is 8.2 Å thick, with its lowest 57% of atoms held and Ni and Si outermost. In rev-vdW-DF2 it had the lowest surface energy, by only 1 to 3%, of 39 endings of 9 low-index faces that aren't polar, each in its smallest cell, at chemical potentials midway between those of the film's equilibria with its two neighbouring solids. In rev-vdW-DF2's tests of this slab with Cl, CO and an adatom, a finer k-mesh than the energies' moved an energy of adsorption by up to 0.01 eV (0.8%), a wider cell (where the site was the same) by 0.009 eV (0.7%), and more held layers by 0.03 eV (2.3%), where the percentages are of those energies' mean size.", "method": "Plane-wave PAW DFT in our DFT code. rev-vdW-DF2 made the structures and vibrations, from starts that learned potentials proposed, and r²SCAN+rVV10, optB88-vdW and RPBE are single points on those structures. optB88-vdW is close kin to rev-vdW-DF2, so their agreement shows little, and RPBE has no dispersion, so it binds large fragments too weakly. A star marks what is adsorbed. Each fragment is alone in its cell on a clean face, where a film that grows is crowded and rough. Energies are electronic, with no zero-point energy unless they say so. The slab is Ni42Si48, with its lowest 51 atoms held, in a cell of 1.16 nm² by 25 Å, with a dipole correction. Its k-mesh is 2×2 shifted for structures and 3×3 shifted for energies, which are extrapolated from a Gaussian smearing of 0.2 eV. Each energy had a search for lower electronic states. rev-vdW-DF2's also tested for a magnet, and the other methods have spin only where it found one. Wavenumbers are with the slab held still, so by the reduced mass the stretch of a bond to one of its atoms is too low, by up to about half where that atom is much the lighter. Reactants and products are each at their lowest found, and apart, from runs that aren't among those timed here. Atoms count as bonded within 1.22 times the sum of their covalent radii plus 0.1 Å, and hollows of different stacking aren't told apart.", "search": "The learned potential PET-MAD began 18 scans and 40 guesses with the bonds half made, and refined the lowest, which it also tried at 24 other places. Another learned potential climbed from 32 copies of the lowest tops. DFT tried 3 of the lowest paths, and a lower one may exist. Moves between sites and conformers are taken to be faster than the step. One calculator jumped between all these structures, which is the likely cause of any warning on its trajectory's energy.", "known_errors": ["Against 15 barriers of small molecules on Ru, Rh, Ir and NiAl, derived from measurements (three are those of functionals that match molecular beams, one of them RPBE), the mean absolute error was 0.41 eV (46% of the mean size) in rev-vdW-DF2, 0.50 (55%) in r²SCAN+rVV10, 0.35 (39%) in optB88-vdW and 0.16 (18%) in RPBE. On average rev-vdW-DF2 put the 7 from the gas 0.56 eV (77%) too low, the 5 splittings on the surface 0.29 eV (31%) too low and the 3 recombinations 0.28 eV (22%) too high. In rev-vdW-DF2, 29 differences between them of over 0.2 eV (0.87 on average) were 58% off, and 86% had the right sign. So rev-vdW-DF2 missed our pass mark (0.2 eV and 25%, with differences under 50% off and 85% right in sign). RPBE met it. Trends between faces are barely tested. No measured case had a halogen, a precursor or a large ligand, or was on Mo or a silicide.", "A random 162 steps were searched again on PET-MAD alone, about three times as hard and from another seed. In rev-vdW-DF2 its top was over 0.1 eV lower (about 14% of a typical barrier) in 24, and that much higher in 11. Only 10 of the lower ones were converged saddles that lead to the products, and those were at most 0.5 eV lower.", "As a test of the program alone, VASP made r²SCAN+rVV10 single points on the same structures for 1099 steps of smaller fragments without spin. Its barriers differed from our DFT code's by a mean 0.004 eV (0.6% of their mean size), and by at most 0.03."], "outcome": "The top is a saddle that was converged on DFT's forces, with a negative curvature along its mode. DFT relaxations from its two sides gave the structures before and after it. Those could stop at 0.05 eV/Å, so either may be a shelf and no true minimum.", "top_above_the_reactants_eV": {"rev-vdW-DF2": 0.61, "r²SCAN+rVV10": 0.65, "optB88-vdW": 0.56, "RPBE": 0.49, "range": "0.16 eV, 28% of their mean size (0.09 eV without RPBE)"}, "reaction_energy_eV": {"rev-vdW-DF2": -0.8, "r²SCAN+rVV10": -0.99, "optB88-vdW": -0.77, "RPBE": -0.9, "range": "0.22 eV, 25% of their mean size (0.22 eV without RPBE)", "signs": "agree"}, "rates": {"about": "By transition-state theory, at kT/h over the highest in free energy of the top and the two sides, with no tunnelling, diffusion or count of equivalent paths. Where two fragments meet, a constant is per site, and is to be multiplied by both coverages. The adsorbate's atoms vibrate harmonically on a rigid slab, with imaginary modes and those under 50 cm⁻¹ raised to that, which understates the entropy of what is loosely bound.", "°C": [200, 300, 400], "forward": {"rev-vdW-DF2_zero_point_change_to_the_top_eV": 0.01, "rev-vdW-DF2_prefactor_over_the_top_at_300_°C_per_s": "8.5e+12", "log10_rate_constant_per_s": {"rev-vdW-DF2": [6.2, 7.4, 8.3], "r²SCAN+rVV10": [5.9, 7.1, 8.0], "optB88-vdW": [6.8, 7.9, 8.7], "RPBE": [7.6, 8.5, 9.2], "range": [1.7, 1.4, 1.2], "range_without_RPBE": [0.9, 0.8, 0.7]}}, "backward": {"rev-vdW-DF2_zero_point_change_to_the_top_eV": 0.0, "rev-vdW-DF2_prefactor_over_the_top_at_300_°C_per_s": "2.4e+12", "log10_rate_constant_per_s": {"rev-vdW-DF2": [-2.7, -0.1, 1.8], "r²SCAN+rVV10": [-5.1, -2.1, 0.1], "optB88-vdW": [-1.8, 0.7, 2.4], "RPBE": [-2.5, 0.1, 2.0], "range": [3.3, 2.8, 2.3], "range_without_RPBE": [3.3, 2.8, 2.3]}}}, "in_rev-vdW-DF2": {"apart": {"cyclo[CH(SiCl)CHCHCHCH]*": "Si to 1 Ni and 2 Si; C to 1 Si (×3); C to 1 Ni", "(Cp)*": "C to 1 Si (×3)", "SiCl*": "Si to 2 Ni and 3 Si"}, "along_the_path": {"before": {"eV_against_the_top_on_the_structures_mesh": -0.15, "parting_Si2–C3_Å": 2.01, "bonded": "Si to 2 Ni and 2 Si; C to 1 Si (×3)"}, "top": {"eV_against_the_top_on_the_structures_mesh": 0.0, "parting_Si2–C3_Å": 2.81, "bonded": "Si to 2 Ni and 1 Si; C to 1 Si (×3)"}, "after": {"eV_against_the_top_on_the_structures_mesh": -1.22, "parting_Si2–C3_Å": 3.87, "bonded": "Si to 1 Ni and 3 Si; C to 1 Si (×3)"}}, "at_the_top": {"bonds_to_the_slab_Å": {"Si2–Ni(s)": [2.21, 2.35], "Si2–Si(s)": [2.29], "C5–Si(s)": [1.98], "C7–Si(s)": [1.92], "C9–Si(s)": [1.98]}, "own_bonds_Å": {"Cl1–Si2": 2.1, "C3–C5": 1.5, "C5–C7": 1.55, "C7–C9": 1.56, "C3–C11": 1.36, "C9–C11": 1.49}, "bader_charge_e": -1.43, "bader_charges_e": {"Cl1": -0.73, "Si2": 0.93, "C3": -0.09, "C5": -0.56, "C7": -0.6, "C9": -0.54, "C11": -0.03}, "work_function_eV": {"clean": 4.92, "with_it": 4.53}, "d_band_centre_of_the_bonded_atoms_when_clean_eV": -1.96, "largest_move_of_a_slab_atom_Å": 0.44, "wavenumbers_cm-1": "42 81 127 137 180 214 234 243 283 357 411 530 603 642 719 753 777 872 896 919 968 984 1015 1023 1075 1087 1155 1209 1219 1300 1512 2904 2963 2972 3088 3108", "structure_Å": "Cl1 0.00 0.00 3.19; Si2 -0.64 0.71 1.33; C3 -2.59 2.22 2.65; H4 -2.41 1.36 3.29; C5 -3.68 2.29 1.63; H6 -4.59 1.72 1.89; C7 -3.92 3.81 1.49; H8 -4.65 4.15 2.25; C9 -2.53 4.42 1.82; H10 -2.58 5.45 2.22; C11 -1.96 3.42 2.76; H12 -1.11 3.62 3.42; Ni(s) -1.56 -0.17 -0.47; Si(s) 0.87 0.80 -0.40; Ni(s) -0.85 2.35 -0.33; Si(s) -3.07 1.69 -0.16; Si(s) -4.70 4.16 -0.23; Si(s) -1.58 4.57 0.08"}}, "doubts": ["Some of these results are doubtful; see the notes after them."], "notes_on_the_results": {"doubts": ["On a rigid slab the saddle has no imaginary mode, so its lowest one is left out of the rates."]}, "run_times": ["a search for a fragment's poses with the learned potential PET-MAD (102 atoms): 874 s on 16 vCPUs (AMD EPYC).", "a search for a step's saddles with the learned potential PET-MAD (102 atoms): 1,048 s on 16 vCPUs (AMD EPYC).", "rev-vdW-DF2 search for a saddle and its ends in our DFT code, with the learned potential PET-MAD choosing the steps, 2 runs (102 atoms): 562 to 643 s each on 16 vCPUs (AMD EPYC).", "rev-vdW-DF2 relaxation of a slab in our DFT code (90 atoms): 40 s on 16 vCPUs (AMD EPYC).", "rev-vdW-DF2 single point on a slab in our DFT code, with a search for lower electronic states, 3 runs (90 to 102 atoms): 27 to 367 s each on 16 vCPUs (AMD EPYC).", "r²SCAN+rVV10 single point on a slab in our DFT code, with a search for lower electronic states, 2 runs (90 to 102 atoms): 126 to 217 s each on 16 vCPUs (AMD EPYC).", "optB88-vdW single point on a slab in our DFT code, with a search for lower electronic states, 2 runs (90 to 102 atoms): 44 to 92 s each on 16 vCPUs (AMD EPYC).", "RPBE single point on a slab in our DFT code, with a search for lower electronic states, 2 runs (90 to 102 atoms): 29 to 56 s each on 16 vCPUs (AMD EPYC).", "searches for saddles and their ends with a learned potential, and not DFT (102 atoms): 25 s on one shared H100.", "rev-vdW-DF2 force constants of an adsorbate by finite differences in our DFT code, 2 runs (102 atoms): 483 to 681 s each on 16 vCPUs (AMD EPYC)."]}